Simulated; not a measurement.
{"formula": "VAgGa", "space_group": "P2_1/m", "property": "magnetic ground state among collinear orders", "method": {"name": "r²SCAN", "program": "dft", "known_error": "On metals of V to Ni other than oxides and halides in our tests, it told rightly whether a magnet has a net moment or is an antiferromagnet in 82 of 96, made strong magnets' net moments 14% too large on average, and gave moments to 13 of 22 that have no magnetic order. Its competing phases and elements may have used any of our builds. Put on one zero, their energies agreed within 0.13 meV per atom in nine of ten, but about one magnetic run in fifty ended in another state."}, "notes": ["The moments are spins alone, and a site's is that within a sphere whose radius is about 0.4 of its atom's shortest bond.", "Plain r²SCAN's moments in the antiferromagnetic metals that we tested were about right where the measured ones are large, but 1 to 2 μB too high where those are about 2 μB or less. Plain r²SCAN also gives moments, small or large, to many metals that have no magnetic order.", "r²SCAN's large moments on V made several metals' volumes over 5% too large in our tests."], "caution": "Some of these results are doubtful; see the notes after them.", "structure": {"cell": {"a": 2.825, "b": 4.414, "c": 7.497, "beta": 96.91}, "sites": [["V", "2e", 0.1275, 0.25, 0.0937], ["Ag", "2e", 0.7305, 0.25, 0.4296], ["Ga", "2e", 0.3997, 0.25, 0.7831]], "relaxed_in": "r²SCAN", "starting_structure": "a calculated one from the Alexandria database"}, "values": {"magnetic_order": "antiferromagnetic", "kind_of_order_is_decided_in_this_method": true, "net_moment_μB_per_formula_unit": 0.0, "site_moments_μB": {"V": [1.66, -1.66]}, "list_of_orders": [{"order": "the ground state's order (spins opposed in all of the V–V pairs at 2.67 Å, all at 2.83 Å, none at 6.58 Å and all at 6.60 Å)", "energy_meV_per_magnetic_atom": -149}, {"order": "spins opposed in all of the V–V pairs at 2.67 Å, all at 2.83 Å, all at 6.58 Å and none at 6.60 Å", "energy_meV_per_magnetic_atom": -124}, {"order": "spins opposed in half of the V–V pairs at 2.67 Å, all at 2.83 Å, half at 6.58 Å and half at 6.60 Å (0.9 μB on V)", "energy_meV_per_magnetic_atom": -6.6}, {"order": "spins opposed in all of the V–V pairs at 2.67 Å, none at 2.83 Å, all at 6.58 Å and all at 6.60 Å (0.5 μB on V)", "energy_meV_per_magnetic_atom": -0.9}, {"order": "no moments", "energy_meV_per_magnetic_atom": 0}]}, "ground_state": {"method": "r²SCAN", "program": "dft", "energy_above_hull_meV_per_atom": 71}, "notes_on_the_results": {"notes": ["By their coarse meshes of k-points, the list's energies can be several meV off.", "Spins are opposed in all of the V–V pairs at 2.67 Å and in all at 2.83 Å. Only some starts reach its moments, and DFT often gives such a metal moments that the real one lacks, so this one's may not be real.", "This is the lowest state found from 20 collinear starts. The list's distances and energies, per V, are from rougher runs with fewer k-points, on one structure close to the final one. With the two compared states relaxed and with the full k-points, this state lies 114 meV per V below the state without moments."]}}